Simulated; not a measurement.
{"conductor": "Al (fcc)", "space_group": "Fm-3m (225)", "shape": "a free-standing wire along [100]", "atoms_in_the_bare_cut's_repeat": "Al4", "nominal_diameter_nm_at_r²SCAN's_lattice": 0.45, "series": ["The wires of Al (fcc) along [100]"], "about": "The ballistic conductance counts the channels that are open along the current, with the atoms at rest. It's the most that this perfect periodic structure could pass, with ideal contacts, and isn't a resistivity: a real line conducts far less once it's longer than a mean free path, and roughness can scatter its surface's states most.", "method": "Plane-wave PAW DFT in VASP, in r²SCAN, PBEsol and RPBE, at 450 eV, with the datasets Al, about 11 Å of vacuum and no dipole correction. The structure is r²SCAN's, and in PBEsol and RPBE it's scaled evenly to that method's own bulk volume, without being relaxed again. The self-consistent run, which gives the work function, has a Gaussian smearing of 0.06 eV, and k-points that span 240 Å or more. In its fixed potential we took the bands and their slopes at 86 k-points in r²SCAN, on a mesh that is 11 times as fine near the Fermi level. Our own script then continued each level linearly across its cell of that mesh, found the chemical potential at 300 K, and averaged the number of open channels over the electrons' energies. The bulk's values are calculated likewise, along the same direction. The nominal diameter and cross-section are those of a cylinder that holds the conductor's atoms at the bulk's mean volume for an atom. The excess energy is at 0 K, over as much of the bulk crystal as its atoms make. 1 fΩ m² is 10⁻¹⁵ Ω m², and one quantum is 77.5 µS.", "structure_found_by": "Of the round cuts of about this diameter through the crystal, we took the one that breaks the fewest bonds for its girth, by a count of bonds and not by DFT. It keeps r²SCAN's bulk lattice along its axis, in the shortest repeat. PBEsol relaxed all its atoms, both as cut and from a shaken start with no symmetry. The shaken one ended 0.218 eV lower, and r²SCAN then relaxed that. Longer repeats and other packings weren't searched, so it needn't be the lowest form, and a real wire might reconstruct or break up. r²SCAN's relaxation has 0.1 eV of smearing, and k-points that span 40 Å or more. With those it also tried a start with parallel moments and one with mixed signs. No moment of 0.1 μB stayed that lowers the cell by 3 meV. r²SCAN's final run at that structure had no spin and a conductance along [100] of 1.92 per fΩ m². Another start ended 8 meV lower, with a largest moment of 0.03 μB and a conductance along [100] of 0.0527 per fΩ m². On k-points that span 150 Å, a new start gained 7.2 meV at best. We then relaxed it once more, from that other start, with those k-points and the final run's smearing, and with each stage taking the last one's density. It then lay 9 meV below the first of those two states. The results are all at this last structure, where the other methods have no spin, unless a start from r²SCAN's moments, scaled up, ended over 3 meV lower, and a gain of under 30 meV held on denser k-points. Another magnetic order may be lower still.", "tests": "Our sums gave free electrons' exact conductance within 1% in one, two and three dimensions, but they can miscount at a node or a small gap, usually upwards, unless the mesh there is very fine. Several metals' bulk conductances are within about 1% of those that a second code, our DFT code, gave by another method, and CoSi's and CuAl2's within 3%. A finer mesh moved most tested bulks' by at most about 1%. In six wires, of Cu, Ru, Mo, NiAl, CoSi and NbAs, a cutoff of 600 eV, 5 Å more vacuum or denser k-points in the self-consistent run moved r²SCAN's conductance by at most 1.3%, its excess energy by 0.2% and its work function by 0.09 eV (2%). Two other settings matter more. ", "lab_check": "The conductance hasn't been checked against measurements. The work functions missed our check, on 24 clean faces of ten elements, in films of 1.5 nm or more, against Derry, Kern and Worth's recommended values (as arXiv:1902.07811 quotes them). On average r²SCAN's were 0.28 eV (5.9%) off, PBEsol's 0.20 eV (4.2%) and RPBE's 0.41 eV (8.7%), mostly too low, where our mark was 5%. Their changes between faces were 38 to 43% off, against a mark of 35%, though about 89% had the right sign.", "doubts": ["Some of these results are doubtful; see the notes after them."], "results": {"r²SCAN": {"ballistic_conductance_along": {"[100]": {"in_quanta_of_2e2_over_h": 0.101, "per_area_of_the_cross_section_per_fOhm_m2": 0.049, "the_bulk's_per_fOhm_m2": 1.48, "over_the_bulk's": 0.0332, "quanta_with_the_chemical_potential_shifted_by_eV": {"-0.2": 3.81, "-0.1": 1.37, "+0.1": 1.56, "+0.2": 3.86}, "conductivity_over_the_bulk's_if_all_states_had_one_lifetime": 0.0104}}, "gap_eV": 0.21, "density_of_states_at_the_chemical_potential_per_eV_and_atom_of_the_conductor": 0.0447, "the_bulk's_density_of_states": 0.375, "work_function_eV": 4.25, "excess_energy_eV_per_atom": 1.352, "excess_energy_per_nominal_surface_J_m2": 1.54, "moments_in_the_atoms'_spheres_muB": {"least": -0.02, "most": 0.02, "sum": 0.0}}, "PBEsol": {"lengths_scaled_by": 1.0072, "ballistic_conductance_along": {"[100]": {"in_quanta_of_2e2_over_h": 3.98, "per_area_of_the_cross_section_per_fOhm_m2": 1.91, "the_bulk's_per_fOhm_m2": 1.55, "over_the_bulk's": 1.24, "quanta_with_the_chemical_potential_shifted_by_eV": {"-0.2": 3.99, "-0.1": 4.0, "+0.1": 4.0, "+0.2": 3.97}, "conductivity_over_the_bulk's_if_all_states_had_one_lifetime": 0.881}}, "density_of_states_at_the_chemical_potential_per_eV_and_atom_of_the_conductor": 0.674, "the_bulk's_density_of_states": 0.405, "work_function_eV": 4.2, "excess_energy_eV_per_atom": 1.374, "excess_energy_per_nominal_surface_J_m2": 1.54}, "RPBE": {"lengths_scaled_by": 1.0187, "ballistic_conductance_along": {"[100]": {"in_quanta_of_2e2_over_h": 3.98, "per_area_of_the_cross_section_per_fOhm_m2": 1.87, "the_bulk's_per_fOhm_m2": 1.53, "over_the_bulk's": 1.22, "quanta_with_the_chemical_potential_shifted_by_eV": {"-0.2": 3.99, "-0.1": 3.99, "+0.1": 3.99, "+0.2": 3.86}, "conductivity_over_the_bulk's_if_all_states_had_one_lifetime": 0.848}}, "density_of_states_at_the_chemical_potential_per_eV_and_atom_of_the_conductor": 0.702, "the_bulk's_density_of_states": 0.411, "work_function_eV": 4.15, "excess_energy_eV_per_atom": 1.139, "excess_energy_per_nominal_surface_J_m2": 1.25}}, "agreement_on_the_conductance_per_area": {"[100]": {"range_across_methods_as_percent_of_their_mean": 146, "it_is": "above the bulk's in some methods, and below it in others"}}, "inside_the_wire": {"about": "In r²SCAN.", "a_bond_joins_atoms_of_the_ideal_cut_within_A": 3.38, "percent_of_the_bulk's_bonds_lost": 58, "mean_change_in_a_bond's_length_percent": -2.6, "widest_distance_across_between_nuclei_A": 2.7, "percent_of_atoms_that_lost_a_bond": 100}, "structure_in_r²SCAN": {"repeat_A": [[3.9884, 0.0, 0.0]], "currents'_directions": {"[100]": [1.0, 0.0, 0.0]}, "atoms_A": [["Al", 0.024, 2.121, 5.758], ["Al", 2.022, 3.697, 7.248], ["Al", 2.018, 3.22, 4.582], ["Al", 0.028, 4.809, 6.085]]}, "notes_on_the_results": {"doubts": ["It has moments in r²SCAN, unlike the bulk in these runs. r²SCAN tends to overestimate a metal's moments, so they may be too large or spurious.", "Only r²SCAN's values are of a state with spin, as the other methods' final runs have none, which is part of their spread.", "In r²SCAN two starts ended in different states of the spins, and this is the lowest that we found.", "In r²SCAN it has a gap, so only thermal carriers conduct, and their number is very unsure, as these functionals usually underestimate gaps. The work function is then counted from within that gap."]}, "run_times": ["r²SCAN relaxation of a bulk crystal, in VASP, 2 runs (1 atoms): 12 to 28 s each on 16 vCPUs (AMD EPYC).", "r²SCAN bands of a bulk crystal, in VASP (1 atoms): 173 s on 16 vCPUs (AMD EPYC).", "PBEsol relaxation of a bulk crystal, in VASP, 2 runs (1 atoms): 6 to 7 s each on 16 vCPUs (AMD EPYC).", "PBEsol bands of a bulk crystal, in VASP (1 atoms): 65 s on 16 vCPUs (AMD EPYC).", "RPBE relaxation of a bulk crystal, in VASP, 2 runs (1 atoms): 6 to 8 s each on 16 vCPUs (AMD EPYC).", "RPBE bands of a bulk crystal, in VASP (1 atoms): 56 s on 16 vCPUs (AMD EPYC).", "PBEsol relaxation of a wire, in VASP, 2 runs (4 atoms): 34 to 49 s each on 16 vCPUs (AMD EPYC).", "r²SCAN relaxation of a wire, in VASP (4 atoms): 46 s on 16 vCPUs (AMD EPYC).", "r²SCAN single point of a wire, in VASP, 8 runs (4 atoms): 38 to 261 s each on 16 vCPUs (AMD EPYC, Intel Xeon).", "r²SCAN bands of a wire, in VASP, 2 runs (4 atoms): 155 to 741 s each on 16 vCPUs (Intel Xeon).", "r²SCAN single point of a bulk crystal, in VASP (1 atoms): 233 s on 16 vCPUs (Intel Xeon).", "PBEsol bands of a wire, in VASP, 2 runs (4 atoms): 60 to 73 s each on 16 vCPUs (Intel Xeon).", "PBEsol single point of a bulk crystal, in VASP (1 atoms): 65 s on 16 vCPUs (AMD EPYC).", "RPBE bands of a wire, in VASP, 2 runs (4 atoms): 78 to 87 s each on 16 vCPUs (AMD EPYC, Intel Xeon).", "RPBE single point of a bulk crystal, in VASP (1 atoms): 101 s on 16 vCPUs (AMD EPYC).", "r²SCAN relaxation and then bands of a wire, in VASP (4 atoms): 927 s on 16 vCPUs (Intel Xeon).", "PBEsol single point of a wire, in VASP (4 atoms): 47 s on 16 vCPUs (Intel Xeon).", "RPBE single point of a wire, in VASP (4 atoms): 56 s on 16 vCPUs (Intel Xeon)."]}